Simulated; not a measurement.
{"formula": "Fe2VO4", "space_group": "C2/m", "property": "electric field gradients and quadrupole couplings", "method": {"name": "r²SCAN+U (U = 2.5 eV on Fe and 1 eV on V)", "program": "dft", "known_error": "In our tests on 74 crystals, none a known magnet or with a U, 83 quadrupole couplings lay typically 10% from the measured ones, but small ones can be far off, and in four salts with nearly degenerate d orbitals Fe's Mössbauer splittings were mostly 1.6 to 3 times too large."}, "notes": ["The gradients are for atoms at rest. Vzz is the tensor's principal value of largest size. A coupling is the size of eQVzz/h, for the isotope's tabulated quadrupole moment Q (Stone, IAEA, INDC(NDS)-0833, 2021). A site's number counts its element's sites in the structure's order.", "The gradients are those of the magnetic state, whose order, uneven filling of the orbitals or slight distortion can give a site a gradient or an asymmetry that the structure's symmetry forbids. Where it makes a site's atoms differ, the largest is given. An NQR line leaves out the hyperfine field of that order, which would split it.", "The remaining notes are on the crystal's structure and ground state.", "In our tests on oxides, the gap in r²SCAN with a U missed measured ones by 0.5 eV on average, and was about as often too wide as too narrow.", "r²SCAN+U can choose the wrong magnetic order, or give one to a crystal that really has none.", "With a U, an order of the d orbitals can distort a crystal far more than it really does."], "caution": "Some of these results are doubtful; see the notes after them.", "values": {"sites": {"Fe1": {"Vzz_1e21_V_per_m2": 18.7, "asymmetry": 0.28}, "Fe2": {"Vzz_1e21_V_per_m2": 18.3, "asymmetry": 0.23}, "Fe3": {"Vzz_1e21_V_per_m2": -1.27, "asymmetry": 0.1}, "V": {"Vzz_1e21_V_per_m2": 7.12, "asymmetry": 0.88, "Vzz_axis": "at 47° to its shortest bond (to O)", "isotope": "51V", "quadrupole_coupling_size_MHz": 8.95, "highest_NQR_line_MHz": 1.76}, "O1": {"Vzz_1e21_V_per_m2": 2.93, "asymmetry": 0.62, "isotope": "17O", "quadrupole_coupling_size_MHz": 1.81, "highest_NQR_line_MHz": 0.51}, "O2": {"Vzz_1e21_V_per_m2": 1.98, "asymmetry": 0.1, "isotope": "17O", "quadrupole_coupling_size_MHz": 1.22, "highest_NQR_line_MHz": 0.367}, "O3": {"Vzz_1e21_V_per_m2": 2.9, "asymmetry": 0.18, "isotope": "17O", "quadrupole_coupling_size_MHz": 1.79, "highest_NQR_line_MHz": 0.535}}}, "structure": {"cell": {"a": 10.374, "b": 5.963, "c": 5.896, "beta": 124.36}, "sites": [["Fe", "2a", 0, 0, 0], ["Fe", "2c", 0, 0, 0.5], ["Fe", "4i", 0.3829, 0, 0.6314], ["V", "4e", 0.25, 0.25, 0], ["O", "4i", 0.2514, 0, 0.2387], ["O", "4i", 0.252, 0, 0.7732], ["O", "8j", 0.0146, 0.246, 0.7644]], "relaxed_in": "r²SCAN+U (U = 2.5 eV on Fe and 1 eV on V)", "starting_structure": "a calculated one from the Materials Project"}, "ground_state": {"method": "r²SCAN+U", "program": "dft", "energy_above_hull_meV_per_atom": 7, "magnetic_order": "ferrimagnetic"}, "notes_on_the_results": {"notes": ["By Löwdin's projections, V's d orbitals hold 3.28 electrons, and dxy + dx²−y² − (dxz + dyz)/2 − dz² is +0.47, with z along the axis of Vzz. These counts move charge from anions to cations, so they compare only between sites with like neighbours, and to about 0.03 electron. A positive imbalance makes Vzz more positive, but uneven p orbitals, which aren't counted, often outweigh it.", "Where the asymmetry is near 1, Vzz's sign and axis say little.", "The remaining notes are on the crystal's structure and ground state.", "The crystal's structure is within 0.1 Å of space group Imma.", "The crystal's relaxation began in space group Imma with 14 atoms in the primitive cell, and didn't keep that symmetry.", "The electrons with a U may settle in several states, and this is the lowest that a search found in this cell."]}, "run_times": {"this_property": ["r²SCAN+U single point with electric field gradients (14 atoms, 245 k-points, spin-polarised): 31 s on 16 vCPUs (AMD EPYC).", "r²SCAN+U single point (14 atoms, 245 k-points, spin-polarised): 34 s on 16 vCPUs (AMD EPYC).", "Together these used 17 vCPU-minutes."]}}